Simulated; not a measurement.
{"formula": "La6CuAu", "space_group": "I4/mmm", "property": "electric field gradients and quadrupole couplings", "method": {"name": "r²SCAN", "program": "dft", "known_error": "These runs use the DFT code's usual PAW data, as the ground state did."}, "notes": ["The gradients are for atoms at rest. Vzz is the tensor's principal value of largest size. A coupling is the size of eQVzz/h, for the isotope's tabulated quadrupole moment Q (Stone, IAEA, INDC(NDS)-0833, 2021). A site's number counts its element's sites in the structure's order.", "Spin–orbit coupling is left out, which can move the gradients at and beside Au. In our tests it moved some heavy elements' by next to nothing, and Bi's in Bi₂Se₃ by over half.", "The gradients are those of the magnetic state, whose order, uneven filling of the orbitals or slight distortion can give a site a gradient or an asymmetry that the structure's symmetry forbids. Where it makes a site's atoms differ, the largest is given. An NQR line leaves out the hyperfine field of that order, which would split it.", "The remaining notes are on the crystal's structure and ground state.", "r²SCAN can give a metal moments that are too large, or that the real one lacks, and can choose the wrong order."], "caution": "Some of these results are doubtful; see the notes after them.", "structure": {"cell": {"a": 5.359, "c": 17.744}, "sites": [["La", "4e", 0, 0, 0.2491], ["La", "8g", 0, 0.5, 0.1002], ["Cu", "2a", 0, 0, 0], ["Au", "2b", 0, 0, 0.5]], "relaxed_in": "r²SCAN", "starting_structure": "a calculated one from the Alexandria database"}, "values": {"sites": {"La1": {"Vzz_1e21_V_per_m2": 3.98, "asymmetry": 0.0, "isotope": "139La", "quadrupole_coupling_size_MHz": 19.8, "highest_NQR_line_MHz": 4.25}, "La2": {"Vzz_1e21_V_per_m2": 3.61, "asymmetry": 0.88, "isotope": "139La", "quadrupole_coupling_size_MHz": 18.0, "highest_NQR_line_MHz": 3.54}, "Cu": {"Vzz_1e21_V_per_m2": -1.92, "asymmetry": 0.0, "isotope": "63Cu", "quadrupole_coupling_size_MHz": 10.2, "highest_NQR_line_MHz": 5.11}, "Au": {"Vzz_1e21_V_per_m2": -5.82, "asymmetry": 0.0, "Vzz_axis": "along c", "isotope": "197Au", "quadrupole_coupling_size_MHz": 76.9, "highest_NQR_line_MHz": 38.5}}}, "ground_state": {"method": "r²SCAN", "program": "dft", "energy_above_hull_meV_per_atom": null, "magnetic_order": "antiferromagnetic"}, "notes_on_the_results": {"notes": ["By Löwdin's projections in the DFT code, Au's d orbitals hold 9.56 electrons, and dxy + dx²−y² − (dxz + dyz)/2 − dz² is 0.00, with z along the axis of Vzz. These counts move charge from anions to cations, so they compare only between sites with like neighbours, and to about 0.03 electron. A positive imbalance makes Vzz more positive, but uneven p orbitals, which aren't counted, often outweigh it.", "The gradient at Au is less sure than the known error says. Those of linear gold(I) were 11 to 38% too small, and those of square-planar gold(III) up to 1.9 mm/s off, most of all where the measured one is near zero.", "At La1, La2 and Cu, a coarser mesh of k-points may change the gradient by up to a quarter, or by 0.04 × 10²¹ V/m² where it is small.", "Where the asymmetry is near 1, Vzz's sign and axis say little.", "The remaining notes are on the crystal's structure and ground state.", "We don't give the energy above the hull, which is in doubt."]}, "run_times": {"this_property": ["r²SCAN single point with electric field gradients (8 atoms, 1,728 k-points, spin-polarised): 4.5 min on 16 vCPUs (Intel Xeon).", "r²SCAN single point with electric field gradients on a coarser k-mesh as a check (8 atoms, 800 k-points, spin-polarised): 4.6 min on 4 vCPUs (Intel Xeon).", "r²SCAN single point, 2 runs (8 atoms, 392 k-points, spin-polarised): 4.7 to 5.5 min each on 4 vCPUs (Intel Xeon).", "Together these used 2.2 vCPU-hours."]}}